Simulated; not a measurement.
{"material": "amorphous SiO₂/largely crystalline HfO₂ with an oxide layer of 75% Dy and 25% Cs", "family": "dipole layers between amorphous silica and largely crystalline hafnia", "design": {"dopant": "Dy", "codopant": "Cs", "share": 25}, "added_cations_1e14_per_cm2": {"Cs": 1.81, "Dy": 5.44}, "method": "Learned potentials made this structure. NEP89 quenched the two films, and PET-MAD relaxed them, and then, with every mass set to 25 u, melted the middle of the stack at 5000 K, held it at 3200 K for 4.5 ps, cooled it to 1400 K in 9 ps and then to 100 K, and relaxed it. r²SCAN in our DFT code at 500 eV (PAW, Γ point, dipole correction) then relaxed it for up to 12 steps, towards 0.12 eV/Å. Atoms tagged 0 stayed where the potentials put them, and those tagged 2 moved as one body. The undoped stacks' and crystalline oxides' values were calculated beforehand in our DFT code, with the same PAW files. A threshold shift is the vacuum step of a blank, which is the same stack with a layer of HfO₂, less this stack's. The learned potential is poor for open 4f shells, so it melted Y in place of Dy, and only the DFT relaxation tells the two apart. There Dy is trivalent, with its 4f electrons held in the core, so their levels are left out of the gap.", "check_against_measurements": "This method missed its check: for six elements, differences between mean shifts were 0.32 V off, where 0.25 was allowed and predicting no change gives 0.44. That supports a large change's direction, and not its size. The other quantities are unchecked. No measured shift was compared for Cs. Measured with Dy alone, in other stacks: about −0.25 V from a 1 nm cap, of which an unknown share reached the interface (Van Elshocht et al., Journal of Vacuum Science and Technology B 27, 209, 2009).", "limits": "There is no silicon channel, gate metal or fixed charge, and the layer was put at the interface by hand. The potentials have no explicit long-range electrostatics. PET-MAD's energies favour large dipoles more than r²SCAN's do, so it probably exaggerates differences between layers. The slab's free faces can set its gap. The melt's height is fixed by an assumed volume for each oxide, which the added thickness mostly repeats.", "note": "This is one small glass. Its step scatters from glass to glass by 0.6 to 1.2 V, depending on the layer, so only the mean of many is a prediction. A state's shares are as our DFT code divides it among the atoms, and another division would give other shares.", "caution": "Some of these results are doubtful; see the notes after them.", "zero_of_the_shifts": "The blank only adds HfO₂ to HfO₂, which should shift nothing, yet its vacuum step lies 0.26 ± 0.05 V from that of the stack with no layer, for an unknown cause. So the zero of these shifts is unsure by about that much, and those from the blank were mostly more negative than the measured ones.", "threshold_shift_of_all_cells_V": {"mean": -0.76, "standard_error": 0.079, "cells": 125, "mean_from_the_stack_with_no_layer": -0.489}, "r2SCAN": {"vacuum_step_hafnia_less_silica_eV": -1.233, "slab_gap_eV": 3.602, "highest_filled_state_shares": {"O": 0.94, "Si": 0.0, "Hf": 0.02, "Dy": 0.03, "Cs": 0.0}, "lowest_empty_state_shares": {"O": 0.39, "Si": 0.0, "Hf": 0.61, "Dy": 0.0, "Cs": 0.0}, "threshold_shift_V": -0.317, "largest_force_left_eV_per_angstrom": 0.117, "dopants": {"Cs": {"effective_coordination_number": 6.34, "oxygen_bond_angstrom": 3.015, "share_of_its_oxygens_on_Si": 0.71, "share_of_its_oxygens_on_Hf": 0.36}, "Dy": {"effective_coordination_number": 5.4, "oxygen_bond_angstrom": 2.253, "share_of_its_oxygens_on_Si": 0.27, "share_of_its_oxygens_on_Hf": 0.69}}, "Si_O_Si_bridges": 44, "oxygens_on_one_Si": 8, "O_O_bonds": 0}, "structure_from_the_learned_potentials": {"cell_angstrom": [10.5, 10.5, 30.0], "elements": "O O Si O O O O O O O Si O O O Si Si O O Si Si O O Si Si O O Si O Si Si O Si Si Si Si Si O Si Si O Si O Si O O O O O Si O O O O O O Si O O O O O O O Si O O Si O O O O O Hf O O Hf O O O O O Hf Hf Hf O Hf O O O O Hf O O O Hf O O Hf Hf O O O O O O O Hf O O O Hf Hf Hf O O O O O O O O Hf O O O Hf Hf Hf O Hf O Hf O O Hf O O O O Hf Hf Hf O O Dy Dy O O O Cs O O Dy O Dy O Cs Dy O Dy O O", "tags": "010111010010110100001001011111000111000000000101000011110111110111111000211212212211112222212211112211211212211121122121221121121222211211221221111111111111111111", "positions_angstrom": [[8.918, 8.432, 8.623], [4.037, 9.529, 12.535], [9.775, 1.052, 7.39], [7.758, 0.302, 11.081], [10.411, 7.04, 10.664], [5.259, 0.991, 11.21], [4.837, 8.443, 8.221], [5.454, 8.116, 16.343], [6.283, 1.078, 8.837], [0.777, 1.049, 6.802], [7.315, 9.351, 11.693], [5.702, 6.305, 5.793], [2.011, 0.641, 13.25], [4.79, 6.648, 10.202], [7.134, 6.383, 6.665], [3.351, 10.441, 13.725], [3.78, 4.45, 5.538], [2.109, 9.531, 5.677], [1.842, 8.138, 6.519], [5.511, 2.351, 8.192], [10.048, 6.542, 13.478], [2.535, 3.349, 7.492], [4.111, 5.93, 6.189], [8.008, 4.239, 10.689], [6.579, 3.515, 7.969], [3.148, 9.216, 14.746], [0.561, 0.848, 10.157], [4.073, 4.742, 11.828], [10.336, 5.992, 11.983], [9.73, 8.42, 10.103], [4.159, 5.885, 7.813], [8.142, 3.76, 7.691], [2.794, 3.078, 9.061], [4.823, 1.665, 15.566], [2.5, 4.438, 11.612], [1.109, 1.992, 12.965], [8.94, 2.442, 7.09], [2.239, 0.499, 6.376], [9.228, 8.556, 7.033], [8.087, 7.658, 6.263], [5.133, 6.892, 8.656], [8.111, 5.044, 6.666], [3.501, 2.99, 6.227], [4.367, 2.756, 9.26], [4.866, 2.257, 6.717], [0.234, 1.468, 11.648], [2.849, 6.98, 5.87], [6.724, 5.184, 10.996], [3.508, 9.333, 8.551], [3.264, 0.193, 7.657], [6.653, 6.576, 8.208], [2.259, 8.384, 8.088], [8.546, 8.448, 11.226], [1.41, 5.524, 12.06], [2.158, 3.108, 12.472], [4.687, 9.979, 11.124], [0.204, 7.961, 6.576], [2.297, 4.258, 10.005], [7.315, 2.761, 10.887], [5.457, 6.63, 12.843], [5.94, 8.993, 10.874], [4.53, 0.938, 14.127], [8.663, 4.085, 9.202], [6.689, 1.343, 10.474], [3.491, 9.769, 10.083], [9.26, 4.777, 11.597], [5.291, 5.787, 11.5], [1.872, 1.714, 9.602], [6.33, 2.171, 15.657], [9.102, 10.183, 6.781], [2.8, 1.732, 5.445], [9.939, 0.973, 9.01], [10.404, 8.024, 24.129], [1.06, 7.796, 16.997], [8.83, 1.903, 17.07], [6.903, 2.776, 24.131], [5.394, 5.012, 16.722], [1.656, 4.07, 24.503], [3.404, 1.301, 22.741], [8.939, 8.12, 20.115], [10.402, 9.276, 22.545], [3.404, 2.775, 24.129], [3.231, 9.117, 20.363], [10.461, 9.378, 20.473], [3.652, 2.213, 19.467], [8.532, 6.588, 18.839], [8.654, 1.631, 24.555], [3.404, 6.552, 22.743], [6.905, 6.551, 22.743], [8.652, 9.32, 24.503], [8.654, 5.439, 23.03], [8.668, 0.035, 20.943], [10.405, 6.554, 22.739], [1.653, 1.629, 24.553], [1.66, 1.438, 19.04], [9.175, 4.34, 16.026], [6.604, 7.661, 19.161], [10.414, 4.08, 20.344], [3.404, 8.025, 24.13], [5.153, 1.629, 24.555], [1.715, 0.027, 20.932], [8.72, 2.82, 20.55], [10.403, 1.302, 22.742], [10.415, 0.208, 18.982], [1.508, 2.776, 20.628], [5.154, 6.879, 24.555], [5.309, 6.777, 17.732], [6.903, 9.275, 22.546], [10.403, 4.026, 22.549], [3.842, 7.724, 18.981], [7.106, 9.207, 20.343], [8.737, 1.471, 19.043], [6.905, 8.024, 24.13], [7.236, 10.471, 18.824], [1.691, 5.281, 20.862], [5.15, 4.07, 24.504], [8.65, 4.071, 24.505], [5.14, 4.777, 20.837], [6.904, 1.302, 22.743], [3.0, 10.242, 18.733], [8.656, 6.879, 24.555], [5.154, 0.189, 23.03], [1.579, 1.678, 17.081], [1.468, 8.066, 20.214], [3.403, 4.025, 22.545], [3.251, 3.909, 20.449], [7.016, 4.048, 20.364], [1.652, 0.19, 23.028], [6.73, 2.567, 18.934], [5.153, 5.44, 23.031], [5.153, 9.319, 24.503], [8.652, 0.19, 23.03], [6.903, 4.024, 22.547], [1.32, 4.595, 16.274], [3.342, 4.557, 16.623], [1.652, 9.32, 24.501], [3.105, 4.689, 18.59], [8.586, 5.328, 20.883], [3.404, 9.274, 22.546], [10.404, 2.775, 24.131], [0.092, 2.844, 16.339], [1.653, 5.44, 23.031], [1.652, 6.879, 24.555], [5.163, 10.055, 20.674], [1.767, 6.514, 18.669], [5.296, 8.22, 14.13], [3.788, 2.891, 15.69], [0.349, 9.659, 10.345], [7.135, 5.148, 18.654], [7.878, 9.875, 16.09], [0.294, 2.296, 14.316], [4.59, 0.488, 16.681], [7.265, 3.679, 16.82], [3.38, 6.591, 16.75], [5.17, 0.913, 18.711], [8.628, 7.054, 16.97], [10.32, 9.348, 13.528], [2.985, 8.897, 16.871], [10.48, 2.86, 18.679], [10.253, 6.209, 15.75], [10.289, 5.568, 18.885], [7.034, 9.255, 13.266]]}, "structure_after_r2SCAN": {"cell_angstrom": [10.5, 10.5, 30.0], "elements": "O O Si O O O O O O O Si O O O Si Si O O Si Si O O Si Si O O Si O Si Si O Si Si Si Si Si O Si Si O Si O Si O O O O O Si O O O O O O Si O O O O O O O Si O O Si O O O O O Hf O O Hf O O O O O Hf Hf Hf O Hf O O O O Hf O O O Hf O O Hf Hf O O O O O O O Hf O O O Hf Hf Hf O O O O O O O O Hf O O O Hf Hf Hf O Hf O Hf O O Hf O O O O Hf Hf Hf O O Dy Dy O O O Cs O O Dy O Dy O Cs Dy O Dy O O", "tags": "010111010010110100001001011111000111000000000101000011110111110111111000211212212211112222212211112211211212211121122121221121121222211211221221111111111111111111", "positions_angstrom": [[8.918, 8.432, 8.623], [4.142, 9.487, 12.459], [9.775, 1.052, 7.39], [7.828, 0.312, 11.032], [10.452, 7.006, 10.569], [5.319, 0.972, 11.193], [4.837, 8.443, 8.221], [5.588, 8.212, 16.262], [6.283, 1.078, 8.837], [0.777, 1.049, 6.802], [7.393, 9.358, 11.629], [5.702, 6.305, 5.793], [2.119, 0.644, 13.121], [4.799, 6.66, 10.204], [7.134, 6.383, 6.665], [3.457, 10.446, 13.606], [3.78, 4.45, 5.538], [2.109, 9.531, 5.677], [1.842, 8.138, 6.519], [5.511, 2.351, 8.192], [10.065, 6.598, 13.377], [2.535, 3.349, 7.492], [4.111, 5.93, 6.189], [8.024, 4.24, 10.686], [6.579, 3.515, 7.969], [3.23, 9.235, 14.626], [0.593, 0.832, 10.118], [4.087, 4.767, 11.822], [10.362, 6.002, 11.912], [9.788, 8.412, 10.064], [4.159, 5.885, 7.813], [8.142, 3.76, 7.691], [2.794, 3.078, 9.061], [4.907, 1.714, 15.392], [2.524, 4.46, 11.574], [1.176, 1.971, 12.877], [8.94, 2.442, 7.09], [2.239, 0.499, 6.376], [9.228, 8.556, 7.033], [8.087, 7.658, 6.263], [5.133, 6.892, 8.656], [8.111, 5.044, 6.666], [3.501, 2.99, 6.227], [4.367, 2.756, 9.26], [4.866, 2.257, 6.717], [0.264, 1.431, 11.606], [2.849, 6.98, 5.87], [6.735, 5.176, 10.958], [3.508, 9.333, 8.551], [3.264, 0.193, 7.657], [6.653, 6.576, 8.208], [2.259, 8.384, 8.088], [8.65, 8.464, 11.226], [1.434, 5.537, 12.035], [2.193, 3.105, 12.381], [4.777, 9.956, 11.058], [0.204, 7.961, 6.576], [2.309, 4.286, 9.971], [7.343, 2.763, 10.895], [5.55, 6.606, 12.831], [6.04, 8.994, 10.77], [4.636, 0.957, 13.966], [8.663, 4.085, 9.202], [6.737, 1.347, 10.459], [3.529, 9.782, 10.071], [9.287, 4.778, 11.572], [5.32, 5.788, 11.487], [1.891, 1.715, 9.578], [6.415, 2.205, 15.545], [9.102, 10.183, 6.781], [2.8, 1.732, 5.445], [9.939, 0.973, 9.01], [10.552, 8.167, 23.88], [1.198, 7.907, 16.823], [8.955, 2.019, 16.867], [7.052, 2.919, 23.882], [5.515, 5.109, 16.47], [1.805, 4.212, 24.254], [3.552, 1.444, 22.493], [9.082, 8.277, 19.843], [10.55, 9.418, 22.296], [3.552, 2.917, 23.88], [3.378, 9.23, 20.148], [10.612, 9.508, 20.223], [3.819, 2.325, 19.279], [8.656, 6.716, 18.627], [8.802, 1.773, 24.307], [3.552, 6.694, 22.495], [7.053, 6.694, 22.494], [8.8, 9.462, 24.254], [8.802, 5.581, 22.782], [8.819, 0.182, 20.698], [10.553, 6.696, 22.491], [1.801, 1.771, 24.305], [1.816, 1.554, 18.833], [9.296, 4.457, 15.855], [6.727, 7.766, 19.0], [10.553, 4.215, 20.102], [3.552, 8.168, 23.882], [5.301, 1.771, 24.306], [1.854, 0.161, 20.696], [8.854, 2.971, 20.325], [10.551, 1.445, 22.494], [10.56, 0.336, 18.74], [1.651, 2.915, 20.394], [5.302, 7.021, 24.306], [5.445, 6.824, 17.598], [7.051, 9.417, 22.298], [10.551, 4.168, 22.3], [3.983, 7.806, 18.815], [7.251, 9.342, 20.11], [8.871, 1.595, 18.839], [7.053, 8.166, 23.881], [7.374, 10.596, 18.598], [1.836, 5.415, 20.609], [5.298, 4.212, 24.255], [8.798, 4.214, 24.256], [5.283, 4.932, 20.597], [7.052, 1.444, 22.495], [3.156, 10.356, 18.537], [8.804, 7.021, 24.307], [5.302, 0.331, 22.782], [1.734, 1.818, 16.887], [1.606, 8.2, 19.965], [3.552, 4.168, 22.297], [3.399, 4.032, 20.212], [7.147, 4.193, 20.118], [1.8, 0.332, 22.779], [6.867, 2.704, 18.711], [5.302, 5.582, 22.782], [5.301, 9.462, 24.255], [8.8, 0.333, 22.782], [7.051, 4.166, 22.299], [1.444, 4.719, 16.068], [3.473, 4.665, 16.375], [1.8, 9.462, 24.253], [3.269, 4.786, 18.349], [8.716, 5.479, 20.626], [3.552, 9.416, 22.297], [10.552, 2.918, 23.882], [0.209, 2.966, 16.191], [1.801, 5.582, 22.782], [1.8, 7.021, 24.307], [5.308, 10.201, 20.436], [1.909, 6.61, 18.451], [5.378, 8.233, 14.075], [3.896, 2.964, 15.481], [0.425, 9.638, 10.271], [7.217, 5.301, 18.408], [7.983, 10.032, 15.89], [0.361, 2.284, 14.216], [4.64, 0.537, 16.49], [7.373, 3.788, 16.6], [3.514, 6.697, 16.568], [5.313, 1.032, 18.476], [8.739, 7.203, 16.772], [10.466, 9.346, 13.513], [3.151, 8.973, 16.74], [10.608, 2.979, 18.468], [10.37, 6.326, 15.609], [10.415, 5.681, 18.627], [7.077, 9.266, 13.191]]}, "notes_on_the_results": {"known_limit": "Where our DFT code holds a lanthanide's 4f shell in the core, it uses pslibrary's PAW files with an added f projector. That projector was set by agreement with VASP, so a repeat in VASP isn't wholly independent. "}, "run_times": ["melt and quench of 2 cells with the learned potential PET-MAD, 64 runs (162 atoms): 1,912 to 5,877 s each on 4 vCPUs (AMD EPYC, Intel Xeon).", "r²SCAN relaxation in our DFT code, 126 runs (162 atoms): 134 to 1,678 s each on 16 vCPUs (AMD EPYC, Intel Xeon).", "HSE06 single point in our DFT code, 4 runs (162 atoms): 499 to 772 s each on 16 vCPUs (AMD EPYC)."]}